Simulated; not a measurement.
{"formula": "W3Mo", "space_group": "Immm", "property": "Bader charges", "method": {"name": "r²SCAN, with Bader's analysis of the density", "program": "our DFT code", "known_error": "In our tests on over 100 crystals, our DFT code's and VASP's mean charges of an element differed by 0.01 e in the median, and by about 0.3 e at most, in perchlorates, where our DFT code's match a calculation with all the electrons."}, "notes": ["A Bader charge is not an oxidation state: in a salt it's usually smaller, and in an alloy it also counts how the atoms share the space.", "Our own script averages the atoms' charges, and gives any maximum of the density on a bond between two like atoms of a non-metal or metalloid to those atoms.", "Electrons between the atoms, as in an electride, count as an atom's unless the density has a maximum there.", "The values leave out spin–orbit coupling."], "structure": {"cell": {"a": 3.164, "b": 4.476, "c": 8.95}, "sites": [["W", "2a", 0, 0, 0], ["W", "4j", 0.5, 0, 0.2501], ["Mo", "2c", 0.5, 0.5, 0]], "relaxed_in": "r²SCAN", "starting_structure": "a calculated one from the Alexandria database"}, "values": {"mean_charges_e": {"W": -0.04, "Mo": 0.13}, "mean_basin_volumes_Å3": {"W": 16.2, "Mo": 14.8}}, "ground_state": {"method": "r²SCAN", "program": "our DFT code", "energy_above_hull_meV_per_atom": 2, "magnetic_order": "none"}, "run_times": {"this_property": ["Our DFT code, r²SCAN single point with Bader charges (4 atoms, 3,456 k-points): 30 s on 4 vCPUs (AMD EPYC)."]}}